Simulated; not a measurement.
{"formula": "CrFeIr2", "space_group": "Pmmm", "property": "electric field gradients and quadrupole couplings", "method": {"name": "r²SCAN", "program": "dft", "known_error": "These runs use the DFT code's usual PAW data, as the ground state did."}, "notes": ["The gradients are for atoms at rest. Vzz is the tensor's principal value of largest size. A coupling is the size of eQVzz/h, for the isotope's tabulated quadrupole moment Q (Stone, IAEA, INDC(NDS)-0833, 2021).", "Spin–orbit coupling is left out, which can move the gradients at and beside Ir. In our tests it moved some heavy elements' by next to nothing, and Bi's in Bi₂Se₃ by over half.", "The gradients are those of the magnetic state, whose order, uneven filling of the orbitals or slight distortion can give a site a gradient or an asymmetry that the structure's symmetry forbids. Where it makes a site's atoms differ, the largest is given. An NQR line leaves out the hyperfine field of that order, which would split it.", "The remaining notes are on the crystal's structure and ground state.", "r²SCAN can give a metal moments that are too large, or that the real one lacks, and can choose the wrong order."], "caution": "Some of these results are doubtful; see the notes after them.", "values": {"sites": {"Cr": {"Vzz_1e21_V_per_m2": -1.43, "asymmetry": 0.89, "isotope": "53Cr", "quadrupole_coupling_size_MHz": 5.18, "highest_NQR_line_MHz": 2.91}, "Fe": {"Vzz_1e21_V_per_m2": -2.09, "asymmetry": 0.08}, "Ir": {"Vzz_1e21_V_per_m2": 12.8, "asymmetry": 0.06, "Vzz_axis": "along b", "isotope": "191Ir", "quadrupole_coupling_size_MHz": 253, "highest_NQR_line_MHz": 127}}}, "structure": {"cell": {"a": 2.724, "b": 3.603, "c": 5.445}, "sites": [["Cr", "1a", 0, 0, 0], ["Fe", "1c", 0, 0, 0.5], ["Ir", "2t", 0.5, 0.5, 0.2536]], "relaxed_in": "r²SCAN", "starting_structure": "a calculated one from the Alexandria database"}, "ground_state": {"method": "r²SCAN", "program": "dft", "energy_above_hull_meV_per_atom": 0, "magnetic_order": "antiferromagnetic"}, "notes_on_the_results": {"notes": ["By Löwdin's projections in the DFT code, Ir's d orbitals hold 8.00 electrons, and dxy + dx²−y² − (dxz + dyz)/2 − dz² is −0.09, with z along the axis of Vzz. These counts move charge from anions to cations, so they compare only between sites with like neighbours, and to about 0.03 electron. A positive imbalance makes Vzz more positive, but uneven p orbitals, which aren't counted, often outweigh it.", "The gradient at Ir is less sure than the known error says.", "At Cr and Fe, a coarser mesh of k-points may change the gradient by up to a quarter, or by 0.04 × 10²¹ V/m² where it is small.", "Where the asymmetry is near 1, Vzz's sign and axis say little."]}, "run_times": {"this_property": ["r²SCAN single point with electric field gradients (8 atoms, 3,630 k-points, spin-polarised): 2.3 min on 16 vCPUs (Intel Xeon).", "r²SCAN single point with electric field gradients on a coarser k-mesh as a check (8 atoms, 1,764 k-points, spin-polarised): 2.5 min on 16 vCPUs (Intel Xeon).", "r²SCAN single point (8 atoms, 840 k-points, spin-polarised): 17 s on 16 vCPUs (AMD EPYC).", "Together these used 81 vCPU-minutes."]}}